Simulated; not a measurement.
{"material": "amorphous Lu₀.₆La₀.₄O₁.₅ on 4H-SiC", "family": "amorphous insulators on GaN and silicon carbide", "design": {"channel": "4H-SiC", "host": "Lu", "guest": "La", "share": 0.4, "nitrogen": 0}, "what": "one cell of amorphous Lu₀.₆La₀.₄O₁.₅", "formula": "La15Lu23O57", "method": "Quenched from the melt with the learned potential PET-MAD, which also gave the vibrations, and relaxed with its cell in r²SCAN (our DFT code). The gap with vibrations is from one snapshot, so its difference from the gap at rest is noisy. A gap is at Γ. It passes over one filled level for every 20 anions, and up to as many empty ones that are spread over fewer than ten atoms. The optical permittivity is from r²SCAN in VASP.", "check_against_measurements": {"summary": "Barriers for holes were compared with 18 photoemission values from three groups, mostly of simple oxides on GaN. A change of insulator within one group's values was 0.63 eV off, against 1.03 eV for predicting no change, but among the metal oxides alone it was hardly better than predicting no change. Barriers for electrons failed the same check (1.6 eV off, no better than no change), and oxynitrides, the interface's own dipole and the other properties are unchecked.", "properties": {"barrier for holes": {"bar": "missed, with an error in a change of 0.63 eV, where 0.5 was allowed and predicting no change gives 1.03", "least_change_taken_as_resolved": "0.65 eV"}}, "failed": {"barrier for electrons": "an error in a change of 1.63 eV, against a bar of 0.50 and 1.60 for predicting no change"}}, "known_limit": "Against 12 measured cases on GaN and SiC, ten of this method's conduction edges were within about 0.8 eV, as often high as low. MgO's was about 3 eV too low, and that of an oxide of Al and Ti 1.5 eV too high. So a change in the barrier for electrons between insulators was no better than predicting none.", "caveats": ["By our own rule, a cell is partly crystallised if its cations' strongest Bragg peak is over half a perfect crystal's. Glassy ones have 0.15 to 0.4 of it, and some lie between.", "The hybrid's gaps of these glasses can miss those of real films by about 2 eV either way. Silica's is 9.9 eV against a measured 8.9 (Afanas'ev and Stesmans, 2000), and MgO's barriers on GaN are 2.3 eV for holes and 0.1 for electrons, against a measured 1.2 and 2.8 (Supardan and colleagues, 2019)."], "quench_ps": 13.8, "partly_crystallised": false, "density_g_cm3": 7.851, "optical_permittivity_zz": 3.915, "gap_ev": {"r2scan": 3.27, "hse06": 4.346, "dielectric_dependent_pbe0": 5.127, "dielectric_dependent_pbe0_with_vibrations": 4.987}, "cations": {"La": {"anions_around": 6.6, "median_bond_angstrom": 2.489}, "Lu": {"anions_around": 6.0, "median_bond_angstrom": 2.223}}, "largest_force_left_ev_angstrom": 0.05, "structure_from_learned_potential": {"lattice_angstrom": [[11.378, 0.0, 0.0], [0.0, 11.378, 0.0], [0.0, 0.0, 11.378]], "sites_fractional": [["O", 0.1687, 0.7437, 0.5984], ["La", 0.1939, 0.0813, 0.8868], ["O", 0.8736, 0.4343, 0.8717], ["O", 0.0045, 0.9153, 0.4879], ["Lu", 0.7306, 0.1689, 0.2765], ["O", 0.7257, 0.4962, 0.1172], ["O", 0.4705, 0.3495, 0.5739], ["O", 0.3859, 0.7916, 0.7874], ["O", 0.4135, 0.5669, 0.2053], ["O", 0.7526, 0.0279, 0.4259], ["O", 0.5176, 0.3974, 0.0006], ["O", 0.2515, 0.8527, 0.0262], ["O", 0.0598, 0.6228, 0.3569], ["Lu", 0.6523, 0.3578, 0.519], ["La", 0.3022, 0.9478, 0.2187], ["La", 0.8321, 0.857, 0.3469], ["O", 0.5025, 0.9346, 0.3131], ["Lu", 0.4866, 0.4909, 0.8296], ["O", 0.799, 0.7422, 0.5015], ["O", 0.4756, 0.7848, 0.0972], ["Lu", 0.4627, 0.5463, 0.5136], ["Lu", 0.1291, 0.0619, 0.5107], ["Lu", 0.4004, 0.2707, 0.4149], ["Lu", 0.2401, 0.3922, 0.9138], ["O", 0.8863, 0.645, 0.7231], ["Lu", 0.7748, 0.0053, 0.8834], ["O", 0.1158, 0.4014, 0.2231], ["O", 0.6407, 0.887, 0.958], ["O", 0.4444, 0.0275, 0.083], ["O", 0.9049, 0.2169, 0.2404], ["Lu", 0.5999, 0.9329, 0.1447], ["La", 0.5097, 0.1904, 0.7323], ["O", 0.5702, 0.4625, 0.3789], ["Lu", 0.5526, 0.4291, 0.1959], ["O", 0.4013, 0.2855, 0.222], ["O", 0.556, 0.9406, 0.6224], ["Lu", 0.2479, 0.6653, 0.7675], ["Lu", 0.4932, 0.7352, 0.2996], ["O", 0.9086, 0.6709, 0.0264], ["O", 0.6258, 0.549, 0.6065], ["O", 0.3048, 0.4543, 0.4325], ["O", 0.5845, 0.2177, 0.386], ["Lu", 0.4429, 0.8993, 0.9306], ["Lu", 0.2262, 0.5494, 0.2892], ["O", 0.6336, 0.2504, 0.1449], ["O", 0.9519, 0.9565, 0.9592], ["Lu", 0.1346, 0.7917, 0.4105], ["La", 0.9418, 0.5243, 0.1842], ["Lu", 0.0645, 0.7898, 0.0435], ["O", 0.2796, 0.2431, 0.016], ["O", 0.0622, 0.4138, 0.5619], ["Lu", 0.7457, 0.5077, 0.7415], ["O", 0.7641, 0.0128, 0.1792], ["La", 0.6511, 0.7639, 0.6407], ["Lu", 0.8144, 0.076, 0.6057], ["O", 0.1541, 0.0003, 0.687], ["La", 0.9255, 0.5717, 0.5166], ["O", 0.3984, 0.1158, 0.5371], ["La", 0.251, 0.3881, 0.6295], ["La", 0.0065, 0.3056, 0.3973], ["O", 0.2009, 0.2068, 0.3885], ["O", 0.803, 0.9208, 0.718], ["Lu", 0.324, 0.6737, 0.0725], ["O", 0.1462, 0.2561, 0.8063], ["La", 0.9655, 0.304, 0.7256], ["Lu", 0.2212, 0.2512, 0.1953], ["La", 0.7194, 0.3192, 0.9664], ["La", 0.0019, 0.8452, 0.6945], ["La", 0.9684, 0.0465, 0.142], ["O", 0.8214, 0.4035, 0.6022], ["O", 0.6321, 0.6211, 0.846], ["O", 0.3754, 0.0406, 0.8217], ["O", 0.6306, 0.3679, 0.7865], ["La", 0.6953, 0.6798, 0.03], ["O", 0.0909, 0.7447, 0.8551], ["O", 0.1635, 0.083, 0.1415], ["Lu", 0.9835, 0.5886, 0.8676], ["O", 0.6631, 0.1763, 0.5985], ["O", 0.132, 0.4999, 0.7955], ["O", 0.4896, 0.7296, 0.4862], ["O", 0.3323, 0.5654, 0.9224], ["La", 0.3514, 0.9112, 0.6216], ["O", 0.8741, 0.4586, 0.3566], ["O", 0.3638, 0.5503, 0.6767], ["O", 0.9712, 0.1665, 0.5509], ["O", 0.2856, 0.7427, 0.2863], ["Lu", 0.5628, 0.0443, 0.4671], ["O", 0.2441, 0.9415, 0.4274], ["O", 0.8455, 0.153, 0.7883], ["Lu", 0.4703, 0.2105, 0.0466], ["O", 0.6747, 0.7701, 0.2288], ["O", 0.0229, 0.8627, 0.2242], ["O", 0.3714, 0.3394, 0.801], ["O", 0.6158, 0.1441, 0.9167], ["O", 0.1423, 0.622, 0.1064]]}, "structure_after_r2scan": {"lattice_angstrom": [[11.179, -0.086, 0.051], [-0.086, 11.819, -0.187], [0.051, -0.187, 11.242]], "sites_fractional": [["O", 0.1753, 0.7525, 0.6013], ["La", 0.1779, 0.0859, 0.8957], ["O", 0.8746, 0.4388, 0.8757], ["O", 0.0011, 0.9202, 0.496], ["Lu", 0.7287, 0.1699, 0.2596], ["O", 0.7158, 0.5097, 0.1145], ["O", 0.4726, 0.3473, 0.5763], ["O", 0.3932, 0.7924, 0.78], ["O", 0.4164, 0.5724, 0.2096], ["O", 0.756, 0.0258, 0.4079], ["O", 0.5076, 0.3876, 0.995], ["O", 0.2569, 0.8461, 0.031], ["O", 0.0552, 0.6269, 0.36], ["Lu", 0.6568, 0.3443, 0.521], ["La", 0.2982, 0.9489, 0.2218], ["La", 0.8371, 0.8512, 0.3612], ["O", 0.4983, 0.9309, 0.314], ["Lu", 0.4832, 0.4854, 0.8296], ["O", 0.8104, 0.7489, 0.5178], ["O", 0.4812, 0.7828, 0.0944], ["Lu", 0.4777, 0.5398, 0.5054], ["Lu", 0.1262, 0.0643, 0.5164], ["Lu", 0.4067, 0.2687, 0.4127], ["Lu", 0.2374, 0.3899, 0.9204], ["O", 0.8913, 0.6403, 0.7264], ["Lu", 0.7712, 0.0147, 0.8998], ["O", 0.1181, 0.4052, 0.2193], ["O", 0.6351, 0.888, 0.9496], ["O", 0.4473, 0.0269, 0.0898], ["O", 0.9112, 0.2063, 0.2408], ["Lu", 0.602, 0.9309, 0.1432], ["La", 0.4993, 0.1927, 0.7305], ["O", 0.5689, 0.4312, 0.3764], ["Lu", 0.5506, 0.4337, 0.19], ["O", 0.3984, 0.2833, 0.2215], ["O", 0.5565, 0.9341, 0.6129], ["Lu", 0.2557, 0.6661, 0.7626], ["Lu", 0.4917, 0.7428, 0.3009], ["O", 0.9078, 0.6744, 0.028], ["O", 0.6477, 0.5488, 0.5911], ["O", 0.3095, 0.4563, 0.4282], ["O", 0.5862, 0.2045, 0.383], ["Lu", 0.4352, 0.8987, 0.9315], ["Lu", 0.2262, 0.5496, 0.2936], ["O", 0.6358, 0.2661, 0.1422], ["O", 0.9687, 0.9586, 0.9625], ["Lu", 0.1364, 0.7931, 0.4141], ["La", 0.9417, 0.5281, 0.1815], ["Lu", 0.0674, 0.7876, 0.0453], ["O", 0.2794, 0.2421, 0.0155], ["O", 0.0599, 0.4228, 0.5572], ["Lu", 0.747, 0.5088, 0.7412], ["O", 0.7547, 0.0394, 0.1232], ["La", 0.6424, 0.7644, 0.6512], ["Lu", 0.8156, 0.072, 0.6116], ["O", 0.1461, 0.0049, 0.6923], ["La", 0.9131, 0.5681, 0.514], ["O", 0.3987, 0.1164, 0.5409], ["La", 0.2499, 0.398, 0.6234], ["La", 0.0021, 0.3075, 0.3996], ["O", 0.1993, 0.2092, 0.3915], ["O", 0.8029, 0.9263, 0.7273], ["Lu", 0.3261, 0.6731, 0.0751], ["O", 0.1286, 0.2584, 0.8297], ["La", 0.9628, 0.306, 0.7273], ["Lu", 0.2155, 0.2513, 0.1968], ["La", 0.7167, 0.3184, 0.9569], ["La", 0.9963, 0.8418, 0.7018], ["La", 0.9685, 0.0325, 0.1561], ["O", 0.8252, 0.3963, 0.6005], ["O", 0.6267, 0.6171, 0.8419], ["O", 0.3681, 0.0363, 0.8265], ["O", 0.6303, 0.3687, 0.7782], ["La", 0.6931, 0.6827, 0.0278], ["O", 0.0964, 0.7413, 0.8549], ["O", 0.1632, 0.0827, 0.1377], ["Lu", 0.9905, 0.5871, 0.8692], ["O", 0.6637, 0.1692, 0.5988], ["O", 0.1387, 0.4976, 0.7943], ["O", 0.5055, 0.7159, 0.4817], ["O", 0.3348, 0.5669, 0.9227], ["La", 0.3448, 0.9203, 0.6309], ["O", 0.871, 0.4522, 0.3482], ["O", 0.3748, 0.5516, 0.672], ["O", 0.9698, 0.169, 0.5531], ["O", 0.2865, 0.744, 0.2905], ["Lu", 0.5635, 0.0415, 0.4643], ["O", 0.2412, 0.945, 0.4288], ["O", 0.8445, 0.1554, 0.7961], ["Lu", 0.4685, 0.2051, 0.05], ["O", 0.6832, 0.7821, 0.2285], ["O", 0.0321, 0.8599, 0.2326], ["O", 0.3603, 0.3411, 0.7936], ["O", 0.6102, 0.1474, 0.9124], ["O", 0.1394, 0.6222, 0.1045]]}, "run_times": ["r²SCAN and HSE06 on the channel's crystal in our DFT code (8 atoms): 8 s on 16 vCPUs (Intel Xeon).", "melt, quench and vibrations of the glass with PET-MAD, 6 runs (95 atoms): 1,425 to 1,650 s each on 4 vCPUs (AMD EPYC).", "r²SCAN relaxation of the glass in our DFT code, 6 runs (95 atoms): 229 to 767 s each on 16 vCPUs (AMD EPYC, Intel Xeon).", "levels of the glass in our DFT code, once with HSE06 and twice with dielectric-dependent PBE0, 6 runs (95 atoms): 422 to 898 s each on 16 vCPUs (AMD EPYC).", "melt and quench of the insulator on the channel with PET-MAD, 10 runs (270 atoms): 1,257 to 2,794 s each on 16 vCPUs (AMD EPYC).", "r²SCAN relaxation of the stack in our DFT code, 10 runs (366 atoms): 261 to 1,275 s each on 16 vCPUs (AMD EPYC, Intel Xeon)."]}